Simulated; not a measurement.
{"formula": "Ti2Rh2In3", "space_group": "R-3m", "property": "orbital make-up of the electronic states", "method": {"name": "r²SCAN, with Löwdin's projections of the states", "program": "our DFT code", "known_error": "In our tests on 61 crystals, our DFT code and VASP agreed within 0.05 eV on a centre and 1 point on a share nine times in ten, but another choice of orbitals often changes a share by 10 to 60% of itself, and typically moves a centre by 0.1 eV, or by 0.3 for an early metal's d and 0.7 for a metal's p."}, "notes": ["Our DFT code projects the states on free atoms' orbitals, made orthogonal by Löwdin's method, and our own script averages over energy, so counts and shares are approximate.", "A shell's centre is the mean energy of the middle 80% of its filled states, over all its element's atoms, and its marks are the means around their 10% and 90% points. Its count includes its share of the bonds, so a formally empty shell has one too.", "Energies are from the Fermi level, and states are counted down to −12 eV, or −17 for Ti 3d, In 5s and In 5p. A shell may have gaps between its marks, so its centre is a mean and needn't be a level. Weight in a distant band can pull a mark far out, and the centre too.", "Densities of states are of both spins, and are converged to about 5%, except beside narrow peaks and in dips. Those at the Fermi level are averaged over about 0.1 eV, so beside a steep edge they take in its tail.", "The rest of the states lies in shells that aren't named, such as most elements' outer s, or in no orbital, as between the atoms. Most metals' empty p shells aren't projected on, so their neighbours' counts and shares take in part of that weight.", "These states are calculated without spin–orbit coupling, which would split In 5p."], "structure": {"cell": {"a": 4.476, "c": 22.079}, "sites": [["Ti", "6c", 0, 0, 0.3847], ["Rh", "6c", 0, 0, 0.2636], ["In", "3a", 0, 0, 0], ["In", "6c", 0, 0, 0.1345]], "relaxed_in": "r²SCAN", "starting_structure": "a calculated one from the Alexandria database"}, "values": {"filled_shells": {"Ti 3d": {"electrons_per_atom": 2.8, "centre_eV": -1.99, "lower_mark_eV": -4.6, "upper_mark_eV": -0.4}, "Rh 4d": {"electrons_per_atom": 8.3, "centre_eV": -3.07, "lower_mark_eV": -4.3, "upper_mark_eV": -1.8}, "In 5s": {"electrons_per_atom": 1.0, "centre_eV": -6.66, "lower_mark_eV": -8.9, "upper_mark_eV": -2.4}, "In 5p": {"electrons_per_atom": 2.3, "centre_eV": -3.47, "lower_mark_eV": -7.1, "upper_mark_eV": -0.8}}, "states_at_the_fermi_level_per_eV_per_atom": 0.49, "mean_states_per_eV_per_atom_in_ranges_from_the_fermi_level": {"−1.5 to 0 eV": 0.56, "−0.3 to 0 eV": 0.35, "0 to 0.3 eV": 0.45, "0 to 1.5 eV": 0.91}, "shares_at_the_fermi_level_percent": {"Ti 3d": 44, "Rh 4d": 20, "In 5p": 19, "In 5s": 9, "the rest": 7}, "states_at_the_fermi_level_per_eV_per_atom_of_its_element": {"Ti 3d": 0.76, "Rh 4d": 0.35, "In 5s": 0.11, "In 5p": 0.22}}, "ground_state": {"method": "r²SCAN", "program": "our DFT code", "energy_above_hull_meV_per_atom": 63, "magnetic_order": "none"}, "notes_on_the_results": {"notes": ["Within 1.5 eV of the Fermi level the density of states, per eV and atom and averaged over about 0.1 eV, is highest (1.86) at +1.20 eV. Within 1.5 eV of the Fermi level it is lowest (0.30) at +0.30 eV."]}, "run_times": {"this_property": ["Our DFT code, r²SCAN single point with density of states (7 atoms, 9×9×9 k-mesh, 17×17×17 k-mesh for the density of states): 22 s on 16 vCPUs (AMD EPYC)."]}}